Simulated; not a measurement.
{"formula": "Ca2Zn4In3Al", "space_group": "P-4m2", "property": "relaxed structure and formation energy", "method": {"name": "r²SCAN", "program": "dft", "known_error": "On alloys and other crystals with few anions or none in our tests, it missed measured formation enthalpies by 0.05 eV per atom and volumes by 1.5% on average. Its competing phases and elements may have used any of our builds. Put on one zero, their energies agreed within 0.13 meV per atom in nine of ten, but about one magnetic run in fifty ended in another state."}, "notes": ["A learned potential took the relaxation's first steps, and DFT finished it. No distortion of lower symmetry was looked for, except any that an order of spins or orbitals brings, so the crystal may be unstable against one.", "The hull is built from a list of measured and predicted phases of these elements, in the same method. Most of those were relaxed by a learned potential and then loosely by DFT, which in a few left the potential's cell as it was.", "The states at the Fermi level are averaged over about 0.1 eV.", "A label such as Zn1 counts that element's sites, in the structure's order.", "Our list of phases has no other structure of this formula, so none was compared."], "values": {"formation_energy_eV_per_atom": -0.305, "energy_above_hull_meV_per_atom": 75, "cohesive_energy_eV_per_atom": 2.39, "band_gap_eV": 0.0, "states_at_fermi_level_per_eV_per_atom": 0.36, "unenhanced_sommerfeld_coefficient_mJ_per_K2_per_mol_of_atoms": 0.85, "density_g_per_cm3": 5.48, "volume_Å3_per_atom": 21.61, "magnetic_order": "none", "dimensions_of_bonding": 3, "is_polar": false, "nearest_neighbours_Å": {"Zn–In": 2.61, "Zn–Al": 2.69, "Ca–Zn": 3.28}, "neighbours": {"Ca": "8 Zn (4 at 3.28 and 4 at 3.70 Å), 6 In (4 at 3.33 and 2 at 3.58 Å) and 2 Al at 3.58 Å", "Zn1 and Zn2": "4 In at 2.70 Å, 4 Zn at 3.03 Å and 4 Ca at 3.70 Å [distorted cuboctahedron]", "Zn3": "3 In (1 at 2.61 and 2 at 2.69 Å), 2 Al at 2.69 Å and 4 Ca at 3.28 Å", "In1": "4 Zn at 2.69 Å, 4 Al at 3.03 Å and 4 Ca at 3.58 Å [distorted cuboctahedron]", "In2": "5 Zn (1 at 2.61 and 4 at 2.70 Å) and 4 Ca at 3.33 Å", "Al": "4 Zn at 2.69 Å, 4 In at 3.03 Å and 4 Ca at 3.58 Å [distorted cuboctahedron]"}, "lowest_mixture_of_other_formulas": [{"formula": "CaIn2", "space_group": "P6_3/mmc", "share_of_atoms": 0.45, "formation_energy_eV_per_atom": -0.594, "structure_is_from": "the Materials Project"}, {"formula": "Ca4Zn51", "space_group": "R-3", "share_of_atoms": 0.384, "formation_energy_eV_per_atom": -0.196, "structure_is_from": "the Materials Project"}, {"formula": "CaZn2Al2", "space_group": "I4/mmm", "share_of_atoms": 0.111, "formation_energy_eV_per_atom": -0.338, "structure_is_from": "the Materials Project"}, {"formula": "Al", "share_of_atoms": 0.056}], "energy_above_that_mixture_meV_per_atom": 75}, "structure": {"cell": {"a": 4.287, "c": 11.758}, "sites": [["Ca", "2g", 0, 0.5, 0.2562], ["Zn", "1a", 0, 0, 0], ["Zn", "1b", 0.5, 0.5, 0], ["Zn", "2g", 0, 0.5, 0.6379], ["In", "1c", 0.5, 0.5, 0.5], ["In", "2g", 0, 0.5, 0.8601], ["Al", "1d", 0, 0, 0.5]], "relaxed_in": "r²SCAN", "before_relaxation": {"source": "a calculated one from the Alexandria database", "space_group": "P-4m2", "cell": {"a": 4.236, "c": 12.368}, "sites": [["Ca", "2g", 0, 0.5, 0.2667], ["Zn", "1a", 0, 0, 0], ["Zn", "1b", 0.5, 0.5, 0], ["Zn", "2g", 0, 0.5, 0.6387], ["In", "1c", 0.5, 0.5, 0.5], ["In", "2g", 0, 0.5, 0.8551], ["Al", "1d", 0, 0, 0.5]]}}, "notes_on_the_results": {"notes": ["The formation energy is relative to fcc Ca, hcp Zn, tetragonal In and fcc Al.", "No lower state came from starting with parallel spins."]}, "run_times": {"relaxation_and_ground_state": ["The learned potential PET-MAD, first guess at the structure, which DFT may not use (10 atoms): 17 s on 4 vCPUs (AMD EPYC).", "r²SCAN single point, 5 runs (10 atoms): from 14 s (50 k-points, spin-polarised) to 28 s (384 k-points) on 4 vCPUs (AMD EPYC), summing to 1.8 min.", "r²SCAN relaxation, 2 runs (10 atoms): 18 s (384 k-points, 7 steps) and 20 s (196 k-points, 8 steps) on 16 vCPUs.", "r²SCAN single point with band energies (10 atoms, 196 k-points, bands at 121 k-points): 15 s on 16 vCPUs (AMD EPYC).", "Together these used 22 vCPU-minutes."]}}